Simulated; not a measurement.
{"formula": "ScRu2Al", "space_group": "P4/mmm", "property": "plasma frequency and Fermi velocity", "method": {"name": "r²SCAN", "program": "The DFT code and BoltzTraP2 26.3.1", "known_error": "In our tests on 28 metals, its plasma frequencies missed the measured ones by 13% in the median and were mostly too high, most of all in the magnets Fe and FeSn, at 1.7 and 2.6 times the measured."}, "notes": ["BoltzTraP2 interpolated the bands from 315 irreducible k-points. The sums over the Fermi surface are at 300 K, without spin–orbit coupling. The plasma frequency is Drude's, unscreened. All electrons are taken to have one mean free path λ, which isn't calculated. Correlations that make electrons heavier are left out."], "caution": "The crystal's structure or ground state is in some doubt; see the notes after the results.", "structure": {"cell": {"a": 4.336, "c": 3.136}, "sites": [["Sc", "1a", 0, 0, 0], ["Ru", "2e", 0, 0.5, 0.5], ["Al", "1c", 0.5, 0.5, 0]], "relaxed_in": "r²SCAN", "starting_structure": "a calculated one from the Alexandria database"}, "values": {"plasma_frequency_eV": 6.04, "rms_fermi_velocity_1e5_m_per_s": 4.79, "resistivity_times_mean_free_path_1e-16_ohm_m2": 7.3, "lowest_plasma_frequency_eV": 5.94, "highest_plasma_frequency_eV": 6.25, "resistivity_times_mean_free_path_along_best_axis_1e-16_ohm_m2": 6.91, "resistivity_times_mean_free_path_along_worst_axis_1e-16_ohm_m2": 7.51}, "ground_state": {"method": "r²SCAN", "program": "dft", "energy_above_hull_meV_per_atom": 8, "magnetic_order": "none"}, "notes_on_the_results": {"notes": ["The plasma frequency is 5.94 eV in the ab plane and 6.25 along c, with a root mean square of 6.04. On their own k-mesh, these sums have 0.90 states per eV and atom at the Fermi level.", "The resistivity times λ is 7.51 × 10⁻¹⁶ Ω m² in the ab plane and 6.91 along c, with a harmonic mean of 7.30.", "The remaining notes are on the crystal's structure and ground state.", "Learned potentials relaxed some other structures of this formula and put them higher, and DFT didn't calculate them, so one may still be lower."]}, "run_times": {"this_property": ["r²SCAN single point with band energies, 3 runs (4 atoms, 784 k-points): from 8 s (bands at 135 k-points) to 9 s (bands at 320 k-points) on 4 vCPUs (AMD EPYC), summing to 25 s.", "BoltzTraP2, band interpolation and Boltzmann transport, 2 runs (4 atoms, 5 bands): 7 s (135 irreducible k-points) and 12 s (315 irreducible k-points) on 4 vCPUs (AMD EPYC).", "Together these used 2.9 vCPU-minutes."]}}